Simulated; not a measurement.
{"formula": "Sr4Cu3Au", "space_group": "Pmm2", "property": "optical response and colour of a metal", "method": {"name": "r²SCAN", "program": "dft", "known_error": "In our tests on 21 metals, its reflectance near 633 nm missed the measured one by 4 percentage points in the median, but by 19 to 28 in copper, TiN and AuAl₂, and in an earlier test by 38 in VN."}, "notes": ["The spectrum is that of independent particles, without local fields or spin–orbit coupling. The free electrons' damping isn't calculated, but taken as 0.1 eV. The transitions between bands are smeared by 0.1 eV, and their lifetimes, which would smooth peaks and dips, are left out.", "A reflectance is a flat surface's at normal incidence, and the colour is that of its mirror reflection in daylight. They and ε are means over polarisations. The film is free-standing and has that mean ε, and the sunlight is AM1.5G. The sphere is far smaller than the wavelength, and a value for a range is a mean over photon energy. The dip is the lowest clear local minimum from 390 to 750 nm, and its place is only rough.", "r²SCAN puts the filled d bands of Cu too high, so any transitions from them begin too low, in a true metal by some tenths of an eV.", "The lowest plasmon is taken as the first energy at which ε₁ rises through zero with an ε₂ under 2, or under 5 if that zero is sharp. The strongest peak of energy loss can lie far higher."], "values": {"unscreened_plasma_energy_of_free_electrons_eV": 3.99, "least_unscreened_plasma_energy_over_polarisations_eV": 2.95, "polarisation_of_plasmon_and_onset": "along a", "lowest_plasmon_eV": 5.3, "interband_onset_eV": null, "reflectance_percent": {"450 nm": 48, "550 nm": 61, "633 nm": 60, "650 nm": 59}, "permittivity_at_633_nm": {"ε1": -7.0, "ε2": 12}, "dip_in_reflectance": {"wavelength_nm": 720, "reflectance_percent": 56}, "interband_ε2": {"0.5 eV": 21, "0.75 eV": 39, "1 eV": 28, "1.25 eV": 16, "1.5 eV": 13, "2 eV": 11, "3 eV": 4.9, "5 eV": 2.5}, "plasmonic_quality_−ε1/ε2_at_633_nm": 0.57, "colour_CIELAB": {"L*": 82, "a*": -4, "b*": 11, "C*": 12}, "sunlight_absorbed_by_an_opaque_piece_percent": 39, "daylight_through_a_10_nm_film_percent": 42, "width_of_hyperbolic_range_eV": 0.0, "absorption_of_a_small_sphere_in_water_um2_per_um3": {"400 to 700 nm": 36, "700 to 1350 nm": 8.0}, "mean_interband_ε2_from_800_to_2500_nm": 25}, "structure": {"cell": {"a": 4.456, "b": 4.458, "c": 11.491}, "sites": [["Sr", "1a", 0, 0, 0], ["Sr", "1b", 0, 0.5, 0.4974], ["Sr", "1c", 0.5, 0, 0.7177], ["Sr", "1d", 0.5, 0.5, 0.2186], ["Cu", "1a", 0, 0, 0.3084], ["Cu", "1b", 0, 0.5, 0.7982], ["Cu", "1c", 0.5, 0, 0.4082], ["Au", "1d", 0.5, 0.5, 0.9224]], "relaxed_in": "r²SCAN", "starting_structure": "a calculated one from the Alexandria database"}, "ground_state": {"method": "r²SCAN", "program": "dft", "energy_above_hull_meV_per_atom": 33, "magnetic_order": "none"}, "notes_on_the_results": {"notes": ["The free electrons' plasma energy is 3.99 eV (4.8 along a, 4.0 along b and 2.9 along c). The plasmon is given for light polarised along a, where the crystal conducts best. With the transitions between bands, the lowest plasmon lies at 5.30 eV, where that polarisation's ε₁ rises through zero and ε₂, with the free electrons' part, is 1.5. By axis, the lowest plasmons are: 5.30 eV along a, 7.56 eV (a zero at 3.07 eV is too damped) along b and 7.12 eV (a zero at 0.56 eV is too damped) along c.", "Up to 8 eV, the mean ε₂ of the transitions between bands has a local peak of 41 at 0.8 eV. For light polarised along a, the ε₂ of the transitions between bands is already over 1 at 0.3 eV, the lowest energy that is looked at, so no onset is given. A clear window, in which it stays under 1 just above the plasmon, is looked for only where the plasmon lies under 5 eV.", "At 633 nm, by axis, ε is −12 + 13i along a, −4.8 + 9.3i along b and −4.6 + 14i along c. Depending on the polarisation, it reflects 69% along a, 55% along b and 56% along c, a contrast of 14 points.", "Between 0.5 and 5 eV, a small sphere of it in water absorbs with its most prominent peak at 4.29 eV, where its cross-section for each volume is 115 μm² per μm³ and ε is −2.4 + 2.2i for the polarisation that absorbs most. The sphere's plasmon needs ε₁ near −3.5 and a small ε₂.", "From 4.50 eV to 5.86 eV, ε₁ is negative for one polarisation and positive for another, and that is the widest of several such stretches. But to count as hyperbolic it has to be larger in size than ε₂ in both, and no such range is 0.05 eV wide. Within that stretch it comes nearest at 4.80 eV, where ε is −1.1 + 1.3i along a, 0.68 + 3.2i along b and −1.2 + 2.5i along c."]}, "run_times": {"this_property": ["r²SCAN single point with independent-particle optics (8 atoms, 288 k-points, 144-point k-mesh for the optics, 143 bands, k·p interpolation between the k-points): 2.1 min on 4 vCPUs (AMD EPYC)."]}}